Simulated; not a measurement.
{"formula": "HgIn2Se4", "space_group": "I-4", "property": "relaxed structure and ground state", "method": {"name": "LDA", "program": "dft", "in_general": "The crystal is relaxed with density functional theory in a plane-wave PAW code, using LDA, the local density approximation, with spin. DFT starts from a learned potential's guess (PET-MAD or PET-OMat) where that lies near the starting structure, and from the starting structure too where the guess goes far. A few collinear magnetic orders are tried wherever a moment survives, and the relaxation keeps the starting symmetry unless such an order lowers it. All this is at 0 K, for perfectly ordered crystals, without zero-point energy, spin–orbit coupling, a Hubbard U or long-range dispersion forces.", "caveats": ["Its PAW files were made for PBE, and in tests two programs' LDA formation energies typically differed by 0.01 eV per atom, and by 0.02 in oxides."]}, "values": {"volume_Å3_per_atom": 27.02, "density_g_per_cm3": 6.55, "formation_energy_eV_per_atom": -0.425, "band_gap_eV": 0.4, "least_direct_gap_eV": 0.4, "magnetic_order": "none"}, "structure": {"cell": {"a": 5.757, "c": 11.413}, "sites": [["Hg", "2a", 0, 0, 0], ["In", "2b", 0, 0, 0.5], ["In", "2c", 0, 0.5, 0.25], ["Se", "8g", 0.2167, 0.2752, 0.6411]], "relaxed_in": "LDA", "starting_structure": "a measured one from the Crystallography Open Database", "before_relaxation": {"space_group": "I-4", "cell": {"a": 5.764, "c": 11.8}, "sites": [["Hg", "2a", 0, 0, 0], ["In", "2b", 0, 0, 0.5], ["In", "2c", 0, 0.5, 0.25], ["Se", "8g", 0.23, 0.27, 0.637]]}}, "measured": ["Measured at an unlisted temperature: a = 5.764 Å and c = 11.800 Å (Hahn et al., Zeitschrift für anorganische und allgemeine Chemie 279, 241, 1955; COD 1537377). The relaxed volume is 3.5% smaller. In the measured cell, the relaxed fractional coordinates put every atom within 0.10 Å of its measured place."], "notes_on_the_results": {"notes": ["Relaxed HgIn₂Se₄: space group I-4, 7 atoms in the primitive cell, 27.02 Å³ per atom, 6.55 g/cm³", "Neighbours: Hg has 4 Se at 2.63 Å [HgSe₄ tetrahedron, angles 105 to 112°]. In1 has 4 Se at 2.58 Å [InSe₄ tetrahedron, angles 103 to 113°]. In2 has 4 Se at 2.59 Å [InSe₄ tetrahedron, angles 103 to 123°]. Se has 2 In at 2.58 and 2.59 Å and 1 Hg at 2.63 Å.", "Formation energy: −0.425 eV per atom, from solid Hg (space group R-3m), tetragonal In (space group I4/mmm) and trigonal Se (space group P3_121).", "Magnetism: no moments survive from a start with parallel spins.", "Band gap (LDA): 0.40 eV, direct, at Γ."]}, "run_times": {"this_calculation": ["LDA single point, 3 runs (7 atoms): from 8 s (200 k-points) to 11 s (4×4×4 k-mesh, spin-polarised) on 4 vCPUs (Intel Xeon), summing to 29 s.", "LDA relaxation (7 atoms, 5×5×5 k-mesh, 6 steps): 16 s on 4 vCPUs (Intel Xeon).", "LDA single point with band energies, 2 runs (7 atoms, 128 k-points): 9 s (bands at 3 k-points) and 25 s (bands at 97 k-points) on 4 vCPUs (Intel Xeon).", "Together these used 5.3 vCPU-minutes."]}}